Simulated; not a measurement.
{"what": "The passage of one Ta atom through monolayer 1H-MoSe₂ with two neighbouring empty Se columns.", "series": ["Metals through monolayer 1H-MoSe₂ with two neighbouring empty Se columns (the metal changes)", "Ta through openings in monolayer 1H-MoSe₂ (the opening changes)"], "method": "Plane-wave PAW DFT in our DFT code, with a smooth cutoff about 450 eV, Gaussian smearing of 0.01 eV, a dipole correction and a search for lower electronic states at each minimum and top. Structures, and every value that names no other method, are from r²SCAN+rVV10 on Γ alone, at its own lattice constant. The values of HSE06+rVV10, rev-vdW-DF2, RPBE are single points at those structures, and not their own minima or saddles. HSE06's rVV10 has our DFT code's own fitted damping. RPBE has no dispersion. Each value under energies includes the change that r²SCAN+rVV10 gave on a Γ-centred 3×3 k-mesh. The periodic cell is neutral, with one guest, and the sheet free-standing, with no substrate, metal film or field. Energies are static, with no zero-point or thermal terms, and with collinear spin and no spin–orbit coupling.", "search": "The learned potential PET-MAD-S 1.6 proposed the structures: it dropped the atom on up to ten spots of each face (or of one, where they're alike) and put it at 16 random places in the sheet, all within 3.1 Å of the defect's middle, and relaxed 14 ways through, of which 3 had their minima relaxed in DFT. The minima and tops given here were then relaxed in r²SCAN+rVV10, with every atom free and the cell fixed, the tops by a climbing elastic band. The atom was also dropped into the widest channel, and straight over the potential's best landing, in r²SCAN+rVV10 itself. The path is the lowest over all those hops, which may be joined through copies by symmetry. Hops that looked far lower than the highest weren't climbed. No search was made for a path on which one of the sheet's atoms goes on in the guest's place, so a lower route may exist. The landings and the path were chosen on the coarser k-mesh. In choosing the deepest minimum, two more within 0.15 eV of the lowest were also compared on the finer one.", "lab_check": "The barriers are unchecked, as we found no measured one for a metal's passage through a known opening. Against related measurements, mostly on supported sheets or bulk crystals, r²SCAN+rVV10 missed two of our marks. Taking a top under the free atom's energy plus 0.3 eV as passable, it gave 4 of 5 reported outcomes (3 of them inferred with DFT's help), but not the only one that was blocked, Au at bilayer silica. For K on graphene it gave a binding 46% (0.46 eV) stronger, and a height just over 7% lower, than those on graphite, against marks of 25% and 7%. It met our marks on 6 bond lengths in graphene's holes (1.2% off on average; 4 are EXAFS fits of N-doped carbon powders) and on adatoms' sites and magnetism (5 of 6 right, but not Co's site).", "known_errors": "The search can miss a lower path or minimum. A second one, with other random starts and twice the effort, moved 5 of 58 random cases' barriers by over 0.1 eV: one down by 0.4 eV (53%), and four up by 8 to 14%. Another learned potential led DFT to a barrier over 0.1 eV lower in 2 of 27 (by 4 to 5%), and to such a deeper minimum in 1 of 28 (by 7% of its binding). Cells about twice as large moved 10 barriers by 0.05 eV on average (1.5% of their mean, but 45% of the smallest), and their binding energies by up to 7%, though the cases that depend most on the k-mesh weren't among them. In 4 cases VASP, on the same structures, differed by up to 0.02 eV in the barrier (at most 8%) and up to 0.13 eV in the binding energy (29% of that one).", "definitions": "A minimum counts if the guest has pulled none of the sheet's atoms from its place and lies within 3.9 Å of the defect's axis, or else only where no other was found. A landing is the lowest such one that an atom dropped from that side relaxed into, which can lie within the sheet, or at which the proposed paths stopped at over 2.2 Å from the middle on that side, if the way from there has the same top. A barrier is the path's top over that landing, so it leaves out the energy to get away again afterwards. The binding energy is the free atom's and the empty sheet's, less that of the deepest minimum that counts, which needn't lie on the path. A height is over the sheet's middle plane, as that lies about the atom. The solid metal is bcc Ta.", "empty_sheet": {"cell": "Mo27Se50", "unstrained_lattice_constant_A": 3.304, "faces_are_alike": true, "widest_straight_channel_radius_to_the_nuclei_A": 2.0, "cell_moment_muB": {"r²SCAN+rVV10": 0.0, "HSE06+rVV10": 0.0, "rev-vdW-DF2": 0.0, "RPBE": 0.0}, "highest_filled_and_lowest_empty_level_from_the_upper_vacuum_eV": {"r²SCAN+rVV10": [-5.41, -4.77], "HSE06+rVV10": [-5.7, -4.52]}, "about": "This is the lowest form that was found from starts near the plain cut. One whose atoms have hopped to other sites could be lower.", "largest_move_as_the_opening_relaxed_A": 1.86}, "free_atom_moment_muB": {"r²SCAN+rVV10": 3.0, "HSE06+rVV10": 3.0, "rev-vdW-DF2": 3.0, "RPBE": 3.0}, "outcome": "A trap lies on the path, out of which the atom has to climb about 0.8 eV in r²SCAN+rVV10, more than the barrier from above. In r²SCAN+rVV10 the opening holds the atom 5.2 eV more tightly than the perfect sheet does, so getting away costs more than passing. In its deepest minimum the guest has taken the site of one Mo, which it has pushed 1.8 Å away. That minimum still counts, as that atom keeps at least half of its bonds.", "energies": {"barrier_from_above_eV": {"r²SCAN+rVV10": 0.44, "HSE06+rVV10": 0.37, "rev-vdW-DF2": 0.39, "RPBE": 0.52}, "binding_energy_eV": {"r²SCAN+rVV10": 7.72, "HSE06+rVV10": 7.88, "rev-vdW-DF2": 7.59, "RPBE": 6.64}, "top_over_the_free_atom_eV": {"r²SCAN+rVV10": -6.81, "HSE06+rVV10": -6.99, "rev-vdW-DF2": -6.83, "RPBE": -5.73}, "top_over_the_deepest_minimum_eV": {"r²SCAN+rVV10": 0.91, "HSE06+rVV10": 0.89, "rev-vdW-DF2": 0.76, "RPBE": 0.91}, "deepest_minimum_over_the_solid_metal_eV": {"r²SCAN+rVV10": 0.59}, "top_over_the_solid_metal_eV": {"r²SCAN+rVV10": 1.5}, "deepest_minimum_over_an_adatom_on_the_perfect_sheet_eV": {"r²SCAN+rVV10": -5.21, "HSE06+rVV10": -5.48, "rev-vdW-DF2": -5.25, "RPBE": -4.93}, "top_over_an_adatom_on_the_perfect_sheet_eV": {"r²SCAN+rVV10": -4.3, "HSE06+rVV10": -4.59, "rev-vdW-DF2": -4.49, "RPBE": -4.03}}, "agreement": {"barrier_from_above": "The 4 functionals span 0.15 eV (34% of r²SCAN+rVV10's value), and agree on the sign.", "binding_energy": "The 4 functionals span 1.24 eV (16% of r²SCAN+rVV10's value), and agree on the sign.", "top_over_the_free_atom": "The 4 functionals span 1.26 eV (19% of r²SCAN+rVV10's value), and agree on the sign."}, "landing_from_above": {"height_A": 1.66, "nearest_neighbours_A": {"Mo": [2.5, 2.55, 2.69], "Se": [2.59, 2.6, 2.77]}, "guest_hirshfeld_moment_muB": 0.02, "guest_bader_charge_e": 0.96, "sheet_bonds_opened": ["Mo–Se from 2.53 to 3.21 Å", "Mo–Mo from 2.35 to 2.91 Å"], "sheet_bonds_made": ["Mo–Se from 4.20 to 2.69 Å"], "largest_move_of_a_sheet_atom_A": 1.31, "cell_moment_muB": {"r²SCAN+rVV10": 1.0, "HSE06+rVV10": 1.0, "rev-vdW-DF2": 1.0, "RPBE": 1.0}, "highest_filled_and_lowest_empty_level_from_the_upper_vacuum_eV": {"r²SCAN+rVV10": [-5.17, -4.69], "HSE06+rVV10": [-5.46, -4.56]}}, "deepest_minimum": {"height_A": 0.14, "nearest_neighbours_A": {"Se": [2.51, 2.55, 2.69, 2.81], "Mo": [2.54, 2.84, 3.12, 3.17]}, "guest_hirshfeld_moment_muB": 0.11, "guest_bader_charge_e": 1.31, "sheet_bonds_opened": ["Mo–Se from 2.53 to 4.05 Å", "Mo–Se from 2.53 to 4.10 Å", "Mo–Mo from 2.35 to 4.11 Å"], "sheet_bonds_made": ["Mo–Se from 3.78 to 2.68 Å", "Mo–Mo from 4.05 to 2.35 Å"], "largest_move_of_a_sheet_atom_A": 1.79, "cell_moment_muB": {"r²SCAN+rVV10": 1.0, "HSE06+rVV10": 1.0, "rev-vdW-DF2": 1.0, "RPBE": 1.0}, "highest_filled_and_lowest_empty_level_from_the_upper_vacuum_eV": {"r²SCAN+rVV10": [-5.23, -4.86], "HSE06+rVV10": [-5.51, -4.77]}}, "top_of_the_path": {"height_A": 0.84, "nearest_neighbours_A": {"Mo": [2.46, 2.58, 2.59, 2.93], "Se": [2.61, 2.66, 2.73, 3.03]}, "guest_hirshfeld_moment_muB": 0.04, "guest_bader_charge_e": 1.05, "sheet_bonds_opened": ["Mo–Mo from 2.52 to 3.20 Å", "Mo–Mo from 2.70 to 4.18 Å", "Mo–Mo from 2.35 to 2.94 Å"], "sheet_bonds_made": ["Mo–Mo from 3.89 to 2.37 Å"], "largest_move_of_a_sheet_atom_A": 1.3, "cell_moment_muB": {"r²SCAN+rVV10": 1.0, "HSE06+rVV10": 1.0, "rev-vdW-DF2": 1.0, "RPBE": 1.0}, "highest_filled_and_lowest_empty_level_from_the_upper_vacuum_eV": {"r²SCAN+rVV10": [-5.24, -4.89], "HSE06+rVV10": [-5.5, -4.8]}, "energy_of_bending_the_sheet_alone_eV": 1.86}, "path": {"about": "From above to below, in r²SCAN+rVV10, without the finer mesh. Energies count from the landing from above, and the images' include the smearing's entropy.", "steps": [{"minimum_eV": 0.0, "height_A": 1.66, "nearest_neighbours_A": {"Mo": [2.5, 2.55, 2.69], "Se": [2.59, 2.6, 2.77]}}, {"hop": "climbed", "top_eV": 0.42, "images_height_A": [1.66, 1.74, 1.84, 1.71, 1.52], "images_eV": [0.0, 0.13, 0.42, 0.11, -0.03], "images_cell_moment_muB": [1.0, 1.0, 1.0, 1.0, 1.0]}, {"minimum_eV": -0.03, "height_A": 1.52, "nearest_neighbours_A": {"Mo": [2.46, 2.58, 2.87, 3.33], "Se": [2.6, 2.63, 2.7]}}, {"hop": "climbed", "top_eV": 0.39, "images_height_A": [1.52, 1.58, 1.68, 1.64, 1.66], "images_eV": [-0.03, 0.09, 0.39, -0.04, -0.34], "images_cell_moment_muB": [1.0, 1.0, 1.0, 1.0, 1.0]}, {"minimum_eV": -0.34, "height_A": 1.66, "nearest_neighbours_A": {"Se": [2.52, 2.59, 2.7], "Mo": [2.53, 2.53, 3.35]}}, {"hop": "climbed", "top_eV": 0.43, "images_height_A": [1.66, 1.63, 1.61, 1.51, 1.56, 1.52], "images_eV": [-0.34, -0.09, 0.43, 0.39, 0.27, -0.03], "images_cell_moment_muB": [1.0, 1.0, 1.0, 1.0, 1.0, 1.0]}, {"minimum_eV": -0.03, "height_A": 1.52, "nearest_neighbours_A": {"Mo": [2.46, 2.58, 2.87, 3.33], "Se": [2.6, 2.63, 2.7]}}, {"hop": "climbed", "top_eV": 0.44, "images_height_A": [1.52, 1.28, 0.84, 0.25, -0.0], "images_eV": [-0.03, 0.14, 0.44, -0.06, -0.4], "images_cell_moment_muB": [1.0, 1.0, 1.0, 1.0, 1.0]}, {"minimum_eV": -0.4, "height_A": -0.0, "nearest_neighbours_A": {"Mo": [2.54, 2.56, 2.69, 2.76], "Se": [2.66, 2.66, 2.73, 2.73, 2.84, 2.84]}}, {"hop": "a copy of another by symmetry", "top_eV": 0.44, "images_height_A": [0.0, -0.25, -0.84, -1.28, -1.52], "images_eV": [-0.4, -0.06, 0.44, 0.14, -0.03], "images_cell_moment_muB": [1.0, 1.0, 1.0, 1.0, 1.0]}, {"minimum_eV": -0.03, "height_A": -1.52, "nearest_neighbours_A": {"Mo": [2.46, 2.58, 2.87, 3.33], "Se": [2.6, 2.63, 2.7]}}, {"hop": "a copy of another by symmetry", "top_eV": 0.43, "images_height_A": [-1.52, -1.56, -1.51, -1.61, -1.63, -1.66], "images_eV": [-0.03, 0.27, 0.39, 0.43, -0.09, -0.34], "images_cell_moment_muB": [1.0, 1.0, 1.0, 1.0, 1.0, 1.0]}, {"minimum_eV": -0.34, "height_A": -1.66, "nearest_neighbours_A": {"Se": [2.52, 2.59, 2.7], "Mo": [2.53, 2.53, 3.35]}}, {"hop": "a copy of another by symmetry", "top_eV": 0.39, "images_height_A": [-1.66, -1.64, -1.68, -1.58, -1.52], "images_eV": [-0.34, -0.04, 0.39, 0.09, -0.03], "images_cell_moment_muB": [1.0, 1.0, 1.0, 1.0, 1.0]}, {"minimum_eV": -0.03, "height_A": -1.52, "nearest_neighbours_A": {"Mo": [2.46, 2.58, 2.87, 3.33], "Se": [2.6, 2.63, 2.7]}}, {"hop": "a copy of another by symmetry", "top_eV": 0.42, "images_height_A": [-1.52, -1.71, -1.84, -1.74, -1.66], "images_eV": [-0.03, 0.11, 0.42, 0.13, 0.0], "images_cell_moment_muB": [1.0, 1.0, 1.0, 1.0, 1.0]}, {"minimum_eV": 0.0, "height_A": -1.66, "nearest_neighbours_A": {"Mo": [2.5, 2.55, 2.69], "Se": [2.59, 2.6, 2.77]}}], "crosses_this_far_from_the_axis_A": 1.7, "higher_paths_tops_eV": [0.55, 0.55]}, "structures": {"about": "Cartesian positions in Å, from r²SCAN+rVV10, of the guest and of 24 of the sheet's atoms about its way.", "cell": [[14.866, 8.583, 0.0], [-14.866, 8.583, 0.0], [0.0, 0.0, 17.0]], "empty": ["Mo 2.14 -0.85 0.00", "Se 3.93 -1.35 1.68", "Se 3.93 -1.35 -1.68", "Se -3.90 1.49 1.64", "Se -3.90 1.49 -1.64", "Mo -0.38 -0.86 0.00", "Mo -2.23 2.57 0.00", "Se -2.41 4.35 1.70", "Se -2.41 4.35 -1.70", "Mo 0.11 2.32 0.00", "Se 0.83 0.56 1.72", "Se 0.83 0.56 -1.72", "Mo -0.78 5.26 0.00", "Se 0.81 4.11 1.64", "Se 0.81 4.11 -1.64", "Mo -2.32 -3.28 0.00", "Se -0.70 -4.23 1.68", "Se -0.70 -4.23 -1.68", "Mo 0.88 -3.24 0.00", "Se -5.62 -1.36 1.63", "Se -5.62 -1.36 -1.63", "Mo -3.90 -0.42 0.00", "Se -2.21 -1.35 1.67", "Se -2.21 -1.35 -1.67"], "landing_from_above": ["Ta -1.24 1.12 1.70", "Mo 2.23 -0.95 0.04", "Se 4.01 -1.46 1.70", "Se 3.97 -1.49 -1.68", "Se -3.99 1.48 1.75", "Se -4.03 1.47 -1.67", "Mo -0.37 -0.49 0.00", "Mo -2.46 2.52 -0.04", "Se -2.49 4.34 1.65", "Se -2.45 4.38 -1.75", "Mo 0.45 2.42 0.06", "Se 1.33 0.71 1.89", "Se 2.00 1.10 -1.46", "Mo -0.85 5.26 -0.01", "Se 0.74 4.23 1.71", "Se 0.72 4.20 -1.68", "Mo -2.27 -3.21 -0.02", "Se -0.68 -4.19 1.65", "Se -0.66 -4.17 -1.68", "Mo 0.99 -3.21 -0.01", "Se -5.65 -1.39 1.65", "Se -5.63 -1.37 -1.62", "Mo -3.93 -0.38 0.04", "Se -2.15 -1.31 1.71", "Se -2.12 -1.21 -1.64"], "deepest_minimum": ["Ta -0.90 -0.03 0.13", "Mo 2.08 -0.90 -0.08", "Se 3.91 -1.37 1.66", "Se 3.96 -1.35 -1.66", "Se -4.09 1.50 1.72", "Se -4.08 1.51 -1.64", "Mo 0.14 -1.67 -1.51", "Mo -2.48 2.33 0.04", "Se -2.42 4.24 1.67", "Se -2.41 4.23 -1.62", "Mo 1.63 2.37 -0.01", "Se 0.96 0.62 1.73", "Se 0.94 0.72 -1.86", "Mo -0.77 5.17 0.02", "Se 0.94 4.13 1.66", "Se 0.94 4.17 -1.63", "Mo -2.36 -3.23 -0.04", "Se -0.74 -4.20 1.66", "Se -0.76 -4.18 -1.75", "Mo 0.98 -3.39 0.02", "Se -5.71 -1.37 1.68", "Se -5.73 -1.35 -1.61", "Mo -4.06 -0.36 0.04", "Se -2.34 -1.32 1.74", "Se -2.42 -1.27 -1.72"], "top_of_the_path": ["Ta -1.48 0.72 0.92", "Mo 2.86 0.22 0.07", "Se 4.11 -1.25 1.69", "Se 4.06 -1.23 -1.62", "Se -3.94 1.50 1.78", "Se -4.08 1.47 -1.65", "Mo 0.01 -1.24 0.12", "Mo -2.56 2.70 -0.07", "Se -2.49 4.45 1.65", "Se -2.46 4.44 -1.83", "Mo 0.35 2.29 0.02", "Se 1.00 0.46 1.87", "Se 1.02 0.34 -1.62", "Mo -0.82 5.22 -0.07", "Se 0.77 4.13 1.63", "Se 0.76 4.08 -1.72", "Mo -2.36 -3.34 0.04", "Se -0.78 -4.35 1.71", "Se -0.80 -4.27 -1.72", "Mo 0.76 -3.39 0.01", "Se -5.74 -1.39 1.71", "Se -5.67 -1.35 -1.61", "Mo -4.06 -0.42 0.12", "Se -2.37 -1.55 1.85", "Se -2.07 -1.18 -1.36"]}, "run_times": ["relaxation with r²SCAN+rVV10 in our DFT code (3 atoms): 7 s on 8 vCPUs (AMD EPYC).", "starting structures, relaxed by the learned potential PET-MAD-S 1.6 (77 atoms): 75 s on 4 vCPUs (AMD EPYC).", "r²SCAN+rVV10 relaxations in our DFT code, with searches for lower electronic states, 35 runs (77 to 78 atoms): 185 to 8,674 s each on 16 vCPUs (AMD EPYC, Intel Xeon).", "a search for resting places and paths, by the learned potential PET-MAD-S 1.6 (78 atoms): 2,317 s on 8 vCPUs (AMD EPYC).", "r²SCAN+rVV10 climbing elastic band in our DFT code, with a search for lower electronic states at its top, 10 runs (78 atoms): 1,177 to 7,110 s each on 16 vCPUs (AMD EPYC, Intel Xeon).", "single points in our DFT code, with searches for lower electronic states, by r²SCAN+rVV10, rev-vdW-DF2, RPBE, 7 runs (1 to 78 atoms): 84 to 1,698 s each on 16 vCPUs (AMD EPYC, AMD EPYC 9755, Intel Xeon).", "HSE06+rVV10 single point in our DFT code, started from r²SCAN+rVV10's, with searches for lower electronic states, 3 runs (78 atoms): 71 to 79 s each on one H100.", "single points in our DFT code, with searches for lower electronic states, by r²SCAN+rVV10 (77 atoms): 1,703 s on 16 vCPUs (Intel Xeon).", "HSE06+rVV10 single point in our DFT code, started from r²SCAN+rVV10's, with searches for lower electronic states, 2 runs (1 to 77 atoms): 16 to 102 s each on one H200.", "r²SCAN+rVV10 relaxation of the solid metal in our DFT code (1 atoms): 20 s on 8 vCPUs (AMD EPYC)."]}